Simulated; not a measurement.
{"formula": "NaHf2VF11", "space_group": "C2/m", "property": "band gap", "method": {"name": "HSE06, without phonons or spin–orbit coupling, but for the values that name the coupling", "program": "dft", "known_error": "In our tests on 44 magnetic insulators of 3d metals, HSE06 missed the measured gap, mostly an edge of absorption, by 0.7 eV on average, and was usually too wide."}, "notes": ["Whether the gap is direct is judged in the zone of the magnetic cell, which is twice as large as the crystal's primitive cell and folds its bands.", "Excitations within a partly filled d shell can absorb light far below this gap.", "That is with the moments along c, and is only an estimate, since a magnet's band edges may be other states in the two methods.", "The remaining notes are on the crystal's structure and ground state.", "r²SCAN+U can choose the wrong magnetic order, or give one to a crystal that really has none."], "structure": {"cell": {"a": 9.158, "b": 6.755, "c": 7.754, "beta": 116.2}, "sites": [["Na", "2a", 0, 0, 0], ["Hf", "4i", 0.4967, 0, 0.7664], ["V", "2c", 0, 0, 0.5], ["F", "2d", 0, 0.5, 0.5], ["F", "4g", 0, 0.3303, 0], ["F", "4i", 0.2523, 0, 0.649], ["F", "4i", 0.2661, 0, 0.1072], ["F", "8j", 0.0127, 0.2078, 0.3072]], "relaxed_in": "r²SCAN+U (U = 1 eV on V)", "starting_structure": "a measured one from the Crystallography Open Database"}, "values": {"band_gap_eV": 4.06, "gap_type": "direct", "least_direct_gap_eV": 4.06, "band_gap_with_spin_orbit_eV": 4.03, "sizes_of_the_largest_moments_within_atomic_spheres_μB": {"V": 2.29}}, "ground_state": {"method": "r²SCAN+U", "program": "dft", "energy_above_hull_meV_per_atom": 0, "band_gap_eV": 2.95, "band_gap_with_spin_orbit_eV": 2.92, "magnetic_order": "antiferromagnetic"}, "notes_on_the_results": {"notes": ["The gap with spin–orbit coupling is HSE06's, less the 0.03 eV that the coupling takes from the gap in r²SCAN+U on this structure."]}, "run_times": {"this_property": ["HSE06 single point with band energies (30 atoms, 18 k-points, bands at 7 k-points, spin-polarised): 1.8 min on 16 vCPUs (AMD EPYC)."]}}